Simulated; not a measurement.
{"formula": "RbTl2BiBr6", "space_group": "R3", "property": "band gap", "method": {"name": "HSE06, without phonons or spin–orbit coupling, but for the values that name the coupling", "program": "dft", "known_error": "In our tests on ten halides of Tl or Pb, HSE06 without spin–orbit coupling missed the measured gap by 0.3 eV on average, either way."}, "notes": ["The change that spin–orbit coupling makes to the gap is from HSE06 made self-consistent with it.", "In our tests on five halides of Tl or Pb, HSE06's gap with the coupling was 0.4 to 1.0 eV narrower than the measured one.", "Coordinates of k are in the reciprocal axes of the conventional cell."], "caution": "The crystal's structure or ground state is in some doubt; see the notes after the results.", "values": {"band_gap_eV": 3.94, "gap_type": "direct", "valence_top_at": "zone-boundary point k = (0, 0, 1.5)", "conduction_bottom_at": "zone-boundary point k = (0, 0, 1.5)", "least_direct_gap_eV": 3.94, "band_gap_with_spin_orbit_eV": 2.97, "gap_type_with_spin_orbit": "indirect", "least_direct_gap_with_spin_orbit_eV": 3.01}, "structure": {"cell": {"a": 8.315, "c": 19.325}, "sites": [["Rb", "3a", 0, 0, 0], ["Tl", "3a", 0, 0, 0.2182], ["Tl", "3a", 0, 0, 0.7398], ["Bi", "3a", 0, 0, 0.5195], ["Br", "9b", -0.0051, 0.7302, 0.613], ["Br", "9b", 0.0653, 0.3501, 0.1086]], "relaxed_in": "r²SCAN+rVV10", "starting_structure": "a calculated one from the Alexandria database"}, "ground_state": {"method": "r²SCAN+rVV10", "program": "dft", "energy_above_hull_meV_per_atom": 61, "band_gap_eV": 3.45, "band_gap_with_spin_orbit_eV": 2.53, "magnetic_order": "none"}, "notes_on_the_results": {"notes": ["The remaining notes are on the crystal's structure and ground state.", "The crystal's relaxation moved far from the starting structure."]}, "run_times": {"this_property": ["HSE06 single point with band energies, 2 runs (10 atoms, bands at 2 k-points): 25 s (2×2×2 k-mesh) and 30 s (16 k-points) on 16 vCPUs (Intel Xeon).", "HSE06+SOC single point with band energies (10 atoms, 2×2×2 k-mesh, bands at 2 k-points): 2.1 min on 16 vCPUs (Intel Xeon).", "Together these used 49 vCPU-minutes."]}}